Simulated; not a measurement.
{"formula": "Ca2Ni2In", "space_group": "C2/c", "property": "orbital make-up of the electronic states", "method": {"name": "r²SCAN, with Löwdin's projections of the states", "program": "our DFT code", "known_error": "In our tests on 61 crystals, our DFT code and VASP agreed within 0.05 eV on a centre and 1 point on a share nine times in ten, but another choice of orbitals often changes a share by 10 to 60% of itself, and typically moves a centre by 0.1 eV, or by 0.3 for an early metal's d and 0.7 for a metal's p."}, "notes": ["Our DFT code projects the states on free atoms' orbitals, made orthogonal by Löwdin's method, and our own script averages over energy, so counts and shares are approximate.", "A shell's centre is the mean energy of the middle 80% of its filled states, over all its element's atoms, and its marks are the means around their 10% and 90% points. Its count includes its share of the bonds, so a formally empty shell has one too.", "Energies are from the Fermi level, and states are counted down to −12 eV, or −17 for In 5s and In 5p. A shell may have gaps between its marks, so its centre is a mean and needn't be a level. Weight in a distant band can pull a mark far out, and the centre too.", "Densities of states are of both spins, and are converged to about 5%, except beside narrow peaks and in dips. Those at the Fermi level are averaged over about 0.1 eV, so beside a steep edge they take in its tail.", "The rest of the states lies in shells that aren't named, such as most elements' outer s, or in no orbital, as between the atoms. Most metals' empty p shells aren't projected on, so their neighbours' counts and shares take in part of that weight.", "The empty d shell of Ca is projected on for the shares, and not for the counts.", "The d shell of Ca is wide enough to take in part of the neighbours' states, so its weight at the Fermi level can be too high.", "These states are calculated without spin–orbit coupling, which would split In 5p."], "structure": {"cell": {"a": 9.669, "b": 5.672, "c": 7.815, "beta": 103.37}, "sites": [["Ca", "8f", 0.1477, 0.1405, 0.147], ["Ni", "8f", 0.1445, 0.3517, 0.5032], ["In", "4e", 0, 0.6282, 0.25]], "relaxed_in": "r²SCAN", "starting_structure": "a calculated one, made by putting other elements into a structure from the Materials Project or the Crystallography Open Database and relaxing it with the learned potential PET-OMat"}, "values": {"filled_shells": {"Ni 3d": {"electrons_per_atom": 9.0, "centre_eV": -1.53, "lower_mark_eV": -2.3, "upper_mark_eV": -0.8}, "In 5s": {"electrons_per_atom": 1.5, "centre_eV": -5.82, "lower_mark_eV": -7.2, "upper_mark_eV": -2.1}, "In 5p": {"electrons_per_atom": 3.0, "centre_eV": -2.24, "lower_mark_eV": -4.0, "upper_mark_eV": -0.4}}, "states_at_the_fermi_level_per_eV_per_atom": 0.53, "mean_states_per_eV_per_atom_in_ranges_from_the_fermi_level": {"−1.5 to 0 eV": 1.53, "−0.3 to 0 eV": 0.53, "0 to 0.3 eV": 0.47, "0 to 1.5 eV": 0.56}, "shares_at_the_fermi_level_percent": {"Ni 3d": 38, "In 5p": 28, "Ca 3d": 19, "In 5s": 2, "the rest": 13}, "states_at_the_fermi_level_per_eV_per_atom_of_its_element": {"Ca 3d": 0.25, "Ni 3d": 0.51, "In 5s": 0.042, "In 5p": 0.74}}, "ground_state": {"method": "r²SCAN", "program": "our DFT code", "energy_above_hull_meV_per_atom": 32, "magnetic_order": "none"}, "notes_on_the_results": {"notes": ["Within 1.5 eV of the Fermi level the density of states, per eV and atom and averaged over about 0.1 eV, is highest (4.07) at −1.25 eV. It stays above half of that from −2.23 to −1.07 eV, which reaches beyond those 1.5 eV. Within 1.5 eV of the Fermi level it is lowest (0.37) at +1.40 eV."]}, "run_times": {"this_property": ["Our DFT code, r²SCAN single point with density of states, 2 runs (10 atoms, 320 k-points, 1,764-point k-mesh for the density of states): 48 to 61 s each on 16 vCPUs (AMD EPYC).", "Of these, the runs added for the analysis of the shells (methods run: r²SCAN) used 13 vCPU-minutes.", "Of these, the runs added for the analysis of the Fermi level (methods run: r²SCAN) used 16 vCPU-minutes.", "A calculation may also rest on runs that weren't added for it."]}}